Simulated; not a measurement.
{"formula": "Ir3Te8", "space_group": "R-3", "property": "electric field gradients and quadrupole couplings", "method": {"name": "r²SCAN+rVV10", "program": "dft", "known_error": "These runs use's own PAW data, which differ from the ground state's."}, "notes": ["The gradients are for atoms at rest. Vzz is the tensor's principal value of largest size. A coupling is the size of eQVzz/h, for the isotope's tabulated quadrupole moment Q (Stone, IAEA, INDC(NDS)-0833, 2021). A site's number counts its element's sites in the structure's order.", "Spin–orbit coupling is left out, which can move the gradients at and beside Ir and Te. In our tests it moved some heavy elements' by next to nothing, and Bi's in Bi₂Se₃ by over half."], "caution": "Some of these results are doubtful; see the notes after them.", "structure": {"cell": {"a": 9.196, "c": 11.026}, "sites": [["Ir", "9d", 0.5, 0, 0.5], ["Te", "6c", 0, 0, 0.132], ["Te", "18f", 0.0019, 0.2516, 0.6214]], "relaxed_in": "r²SCAN+rVV10", "starting_structure": "a calculated one from the Materials Project"}, "values": {"sites": {"Ir": {"Vzz_1e21_V_per_m2": 11.7, "asymmetry": 0.75, "Vzz_axis": "towards a neighbouring Te", "isotope": "191Ir", "quadrupole_coupling_size_MHz": 231, "highest_NQR_line_MHz": 126}, "Te1": {"Vzz_1e21_V_per_m2": 16.2, "asymmetry": 0.0}, "Te2": {"Vzz_1e21_V_per_m2": -34.3, "asymmetry": 0.93}}}, "ground_state": {"method": "r²SCAN+rVV10", "program": "dft", "energy_above_hull_meV_per_atom": 1, "magnetic_order": "none"}, "notes_on_the_results": {"notes": ["By Löwdin's projections in the DFT code, Ir's d orbitals hold 8.15 electrons, and dxy + dx²−y² − (dxz + dyz)/2 − dz² is +0.04, with z along the axis of Vzz. These counts move charge from anions to cations, so they compare only between sites with like neighbours, and to about 0.03 electron. A positive imbalance makes Vzz more positive, but uneven p orbitals, which aren't counted, often outweigh it.", "The gradient at Ir is less sure than the known error says.", "At Te1 and Te2, a coarser mesh of k-points may change the gradient by up to a quarter, or by 0.04 × 10²¹ V/m² where it is small.", "Where the asymmetry is near 1, Vzz's sign and axis say little.", "The remaining notes are on the crystal's structure and ground state.", "Learned potentials relaxed some other structures of this formula and put them higher, and DFT didn't calculate them, so one may still be lower."]}, "run_times": {"this_property": ["r²SCAN+rVV10 single point with electric field gradients (11 atoms, 686 k-points): 99 s on 4 vCPUs (Intel Xeon).", "r²SCAN+rVV10 single point with electric field gradients on a coarser k-mesh as a check (11 atoms, 432 k-points): 87 s on 4 vCPUs (Intel Xeon).", "r²SCAN+rVV10 single point (11 atoms, 432 k-points): 27 s on 16 vCPUs (Intel Xeon).", "Together these used 20 vCPU-minutes."]}}